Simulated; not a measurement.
{"formula": "Ti2GeN", "space_group": "P6_3/mmc", "property": "surface energy and work function", "of": {"face": "(1 0 -1 0)", "termination": "Ge (out of Ti2Ge), with 2 Ti (out of Ti2Ge) at 0.87 Å and 2 N at 1.75 Å beneath it as cut"}, "method": {"name": "r²SCAN on a slab", "program": "dft", "known_error": "In our r²SCAN tests, work functions were 0.2 eV too low on average and up to 0.7 (37 faces of 16 crystals), and five elements' mean surface energies within 21% of measurement; compounds' are untested."}, "notes": ["The surface stress is rough: in our test on one face of a metal, it went from 0.8 to 1.9 N/m with the mesh and the thickness.", "The cut isn't flat, but goes round some atoms.", "The cut breaks 30.8 Ti–Ti (2.89 to 3.02 Å), 10.3 Ti–Ge (2.70 Å) and 10.3 Ti–N (2.09 Å) bonds per nm², for the two new faces together.", "The slab is bare and stoichiometric. A learned potential (PET-OMat) chose its cut and starting positions, from which r²SCAN relaxed it. A reconstruction may have been missed, and no other thickness was tried."], "values": {"surface_energy_J_per_m2": 1.47, "work_function_eV": 3.57, "tensile_surface_stress_averaged_over_directions_N_per_m": 2.7, "outer_atoms_move_out_from_slab_middle_A": {"Ge": -0.05}}, "structure": {"cell": {"a": 3.025, "c": 12.86}, "sites": [["Ti", "4f", "1/3", "2/3", 0.5895], ["Ge", "2c", "1/3", "2/3", 0.25], ["N", "2a", 0, 0, 0]], "relaxed_in": "r²SCAN", "starting_structure": "a calculated one from the Alexandria database", "slab": {"atoms": 32, "thickness_A": 10.5, "surface_cell": {"a": 3.02, "b": 12.86, "gamma": 90.0}}}, "ground_state": {"method": "r²SCAN", "program": "dft", "energy_above_hull_meV_per_atom": 24, "magnetic_order": "none"}, "run_times": {"this_property": ["The learned potential PET-OMat, first guess at the structure, which DFT may not use (8 atoms): 11 s on 4 vCPUs (AMD EPYC).", "The learned potential PET-OMat, screening and relaxations of candidate slabs, 3 runs (at most 112 atoms): from 30 s (1 face) to 3.6 min (13 faces) on 16 vCPUs (AMD EPYC), summing to 5.2 min.", "r²SCAN relaxation in a fixed cell (32 atoms, 36 k-points, cell with vacuum, 5 steps): 4 s on one H100 GPU.", "r²SCAN relaxation in a fixed cell (32 atoms, 36 k-points, cell with vacuum, 5 steps): 6.0 min on 4 vCPUs (Intel Xeon 6975P-C).", "r²SCAN single point, 3 runs: from 70 s (8 atoms, 2,250 k-points) to 2.0 min (8 atoms, 2,340 k-points) on 4 vCPUs (Intel Xeon), summing to 4.8 min.", "r²SCAN single point (32 atoms, 90 k-points, cell with vacuum): 1.9 min on 16 vCPUs (AMD EPYC).", "r²SCAN relaxation in a fixed cell (8 atoms, 144 k-points, cell with vacuum, 4 steps): 16 s on 4 vCPUs (AMD EPYC).", "r²SCAN relaxation in a fixed cell (64 atoms, 18 k-points, cell with vacuum, 8 steps): 2.2 min on 16 vCPUs (AMD EPYC).", "r²SCAN single point, 2 runs (8 atoms): 17 s (1,944 k-points) and 18 s (324 k-points, cell with vacuum) on 4 vCPUs (AMD EPYC).", "r²SCAN single point, 2 runs: 53 s (16 atoms, 1,170 k-points) and 2.0 min (64 atoms, 45 k-points, cell with vacuum) on 16 vCPUs (AMD EPYC).", "Together these used 4.1 vCPU-hours and 4 s of an H100.", "These runs were for 4 cuts of its faces together."]}}